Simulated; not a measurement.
{"formula": "Y4N3", "space_group": "R-3m", "property": "orbital make-up of the electronic states", "method": {"name": "r²SCAN+rVV10, with Löwdin's projections of the states", "program": "our DFT code", "known_error": "In our tests on 61 crystals, our DFT code and VASP agreed within 0.05 eV on a centre and 1 point on a share nine times in ten, but another choice of orbitals often changes a share by 10 to 60% of itself, and typically moves a centre by 0.1 eV, or by 0.3 for an early metal's d and 0.7 for a metal's p."}, "notes": ["Our DFT code projects the states on free atoms' orbitals, made orthogonal by Löwdin's method, and our own script averages over energy, so counts and shares are approximate.", "A shell's centre is the mean energy of the middle 80% of its filled states, over all its element's atoms, and its marks are the means around their 10% and 90% points. Its count includes its share of the bonds, so a formally empty shell has one too.", "What a shell has below the lowest energy that is counted, as in the 2s bands of N, O and F, is left out, so its count can be short.", "Energies are from the Fermi level, and states are counted down to −12 eV. A shell may have gaps between its marks, so its centre is a mean and needn't be a level. Weight in a distant band can pull a mark far out, and the centre too.", "Densities of states are of both spins, and are converged to about 5%, except beside narrow peaks and in dips. Those at the Fermi level are averaged over about 0.1 eV, so beside a steep edge they take in its tail.", "The rest of the states lies in shells that aren't named, such as most elements' outer s, or in no orbital, as between the atoms. Most metals' empty p shells aren't projected on, so their neighbours' counts and shares take in part of that weight.", "The d shell of Y is wide enough to take in part of the neighbours' states, so its weight in the filled states and at the Fermi level can be too high."], "values": {"filled_shells": {"Y 4d": {"electrons_per_atom": 1.6, "centre_eV": -2.99, "lower_mark_eV": -4.8, "upper_mark_eV": -0.5}, "N 2p": {"electrons_per_atom": 4.1, "centre_eV": -3.72, "lower_mark_eV": -4.8, "upper_mark_eV": -3.0}}, "states_at_the_fermi_level_per_eV_per_atom": 0.22, "mean_states_per_eV_per_atom_in_ranges_from_the_fermi_level": {"−1.5 to 0 eV": 0.23, "−0.3 to 0 eV": 0.18, "0 to 0.3 eV": 0.28, "0 to 1.5 eV": 0.46}, "shares_at_the_fermi_level_percent": {"Y 4d": 92, "N 2p": 5, "the rest": 3}, "states_at_the_fermi_level_per_eV_per_atom_of_its_element": {"Y 4d": 0.36, "N 2p": 0.025}}, "structure": {"cell": {"a": 3.479, "c": 34.479}, "sites": [["Y", "6c", 0, 0, 0.1189], ["Y", "6c", 0, 0, 0.3727], ["N", "3a", 0, 0, 0], ["N", "6c", 0, 0, 0.2495]], "relaxed_in": "r²SCAN+rVV10", "starting_structure": "a calculated one, made by putting other elements into a structure from the Materials Project or the Crystallography Open Database and relaxing it with the learned potential PET-OMat"}, "ground_state": {"method": "r²SCAN+rVV10", "program": "our DFT code", "energy_above_hull_meV_per_atom": 20, "magnetic_order": "none"}, "notes_on_the_results": {"notes": ["Within 1.5 eV of the Fermi level the density of states, per eV and atom and averaged over about 0.1 eV, is highest (0.71) at +0.85 eV. It stays above half of that from +0.28 to +1.08 eV. Within 1.5 eV of the Fermi level it is lowest (0.15) at the lower end of that range."]}, "run_times": {"this_property": ["Our DFT code, r²SCAN+rVV10 single point with density of states (7 atoms, 12×12×12 k-mesh, 22×22×22 k-mesh for the density of states): 24 s on 16 vCPUs (AMD EPYC)."]}}